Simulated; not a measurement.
{"formula": "VS2", "space_group": "P6_3/mmc", "property": "a calculation that gave no result", "of": {"calculation": "a fit to the energies of spin orders", "settings": {"transition": "Néel"}}, "method": {"name": "a fit to the energies of spin orders, for the crystal as relaxed in r²SCAN+rVV10", "program": "The DFT code for the ground state"}, "notes": ["The remaining notes are on the crystal's structure and ground state.", "r²SCAN+rVV10 can choose the wrong magnetic order, or give one to a crystal that really has none."], "caution": "The crystal's structure or ground state is in some doubt; see the notes after the results.", "structure": {"cell": {"a": 3.174, "c": 12.196}, "sites": [["V", "2c", "1/3", "2/3", 0.25], ["S", "4f", "1/3", "2/3", 0.6286]], "relaxed_in": "r²SCAN+rVV10", "starting_structure": "a calculated one from the Alexandria database"}, "ground_state": {"method": "r²SCAN+rVV10", "program": "dft", "energy_above_hull_meV_per_atom": 14, "magnetic_order": "antiferromagnetic"}, "notes_on_the_results": {"notes": ["The calculation in r²SCAN+rVV10 gave no ordering temperature. The couplings were to be fitted to the energies of collinear orders. 14 runs were made, in cells of up to 24 atoms, of which 7 are left out, for moments that changed their sizes or directions. The k-meshes have 48 to 243 points. That leaves too few to fix the couplings, so there are no values. Spins that turn over or change size with their order don't follow a Heisenberg model.", "The remaining notes are on the crystal's structure and ground state.", "Calculated moments can open a gap as narrow as this crystal's in one that is really a metal, as r²SCAN's do in TaSe₂, though a real gap may also be wider."]}, "run_times": {"this_calculation": ["r²SCAN+rVV10 single point, 8 runs (spin-polarised): from 8 s (6 atoms, 243 k-points) to 17 s (12 atoms, 100 k-points) on 4 vCPUs (AMD EPYC), summing to 1.7 min.", "r²SCAN+rVV10 single point, 11 runs (spin-polarised): from 8 s (12 atoms, 96 k-points) to 13 s (24 atoms, 48 k-points) on 16 vCPUs (AMD EPYC), summing to 1.9 min.", "Together these used 37 vCPU-minutes."]}}